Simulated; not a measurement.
{"fragment": "CH2C", "formula": "C2H2", "face": "η₂-CuAl(001)", "about": "Part of a network of reactions for the thermal atomic layer deposition of CuAl on itself. The slab was cut from the crystal at rev-vdW-DF2's lattice (a = 12.064, b = 4.085, c = 6.914 Å), and is 11.3 Å thick, with its lowest 70% of atoms held and Al and Cu outermost. That cell is monoclinic, with β = 124.9°. In rev-vdW-DF2 it had the lowest surface energy of 43 endings of 6 low-index faces that aren't polar, each in its smallest cell, at chemical potentials midway between those of the film's equilibria with its two neighbouring solids. In rev-vdW-DF2's tests of this slab with Cl, CO and an adatom, a finer k-mesh than the energies' moved an energy of adsorption by up to 0.02 eV (1.6%), a wider cell (where the site was the same) by 0.01 eV (1.1%), and more held layers by 0.05 eV (3.6%), where the percentages are of those energies' mean size. The film is taken to be this form of the crystal, though it may grow in another, or be amorphous.", "method": "Plane-wave PAW DFT. rev-vdW-DF2 made the structures and vibrations, from starts that learned potentials proposed, and r²SCAN+rVV10, optB88-vdW and RPBE are single points on those structures. optB88-vdW is close kin to rev-vdW-DF2, so their agreement shows little, and RPBE has no dispersion, so it binds large fragments too weakly. A star marks what is adsorbed. Each fragment is alone in its cell on a clean face, where a film that grows is crowded and rough. Energies are electronic, with no zero-point energy unless they say so. The slab is Al60Cu55, with its lowest 80 atoms held, in a cell of 1.23 nm² by 27.5 Å, with a dipole correction. Its k-mesh is 2×2 shifted for structures and 3×3 shifted for energies, which are extrapolated from a Gaussian smearing of 0.2 eV. Each energy had a search for lower electronic states. rev-vdW-DF2's also tested for a magnet, and the other methods have spin only where it found one. Free molecules and solids were relaxed in rev-vdW-DF2 too, in cells and meshes of their own, and each method has one cutoff for them and the slab. Atoms count as bonded within 1.22 times the sum of their covalent radii plus 0.1 Å, and hollows of different stacking aren't told apart. Wavenumbers are with the slab held still, so by the reduced mass the stretch of a bond to one of its atoms is too low, by up to about half where that atom is much the lighter.", "search": "The learned potential PET-MAD relaxed 40 starts, which were made by docking it at random sites. It then tried 16 changes to the lowest. Another learned potential relaxed 96 more starts. DFT relaxed 5 of the proposed structures.", "known_errors": ["Against 9 binding energies of H, O and small molecules on Ru, Rh and Ir, derived from measurements, the mean absolute error was 0.33 eV (29% of the mean size) in rev-vdW-DF2, 0.49 (43%) in r²SCAN+rVV10, 0.33 (29%) in optB88-vdW and 0.29 (25%) in RPBE. In rev-vdW-DF2, all of them were too strong. RPBE's error is mostly that of NH₃ and two alkanes, which it binds too weakly or not at all. In rev-vdW-DF2, 7 differences between them of over 0.2 eV (0.61 on average) were 25% off, and 100% had the right sign. So rev-vdW-DF2 missed our pass mark (0.2 eV and 25%, with differences under 50% off and 85% right in sign). Trends between faces are barely tested. No measured case had a halogen, a precursor or a large ligand, or was on Mo or a compound.", "A random 75 early fragments were searched again, about three times as hard and from another seed. In rev-vdW-DF2 that found a state over 0.1 eV lower (3% of a mean formation energy) in 6 of them, by at most 0.8 eV. The larger ones among them had had about 50 to 65 starts on PET-MAD, where later ones have 112."], "formation_energy_eV": {"reaction": "2 CH4(g) → CH2C* + 3 H2(g)", "rev-vdW-DF2": 2.84, "r²SCAN+rVV10": 3.31, "optB88-vdW": 2.65, "RPBE": 3.27, "range": "0.66 eV, 22% of their mean size (0.66 eV without RPBE)", "signs": "agree"}, "in_rev-vdW-DF2": {"bonded": "C to 2 Al", "bonds_to_the_slab_Å": {"C1–Al(s)": [2.03, 2.03]}, "own_bonds_Å": {"C1–C2": 1.34, "C2–H3": 1.1, "C2–H4": 1.1}, "bader_charge_e": -1.34, "bader_charges_e": {"C1": -1.27, "C2": -0.07, "H3": 0.01, "H4": 0.01}, "work_function_eV": {"clean": 4.09, "with_it": 4.25}, "largest_move_of_a_slab_atom_Å": 0.63, "wavenumbers_cm-1": "65 162 320 330 455 541 907 1022 1382 1540 2959 3015", "poses_and_their_eV_above_it_on_the_structures_mesh": [["C to 2 Al", 0.0], ["C to 2 Al and 1 Cu; C to 1 Cu", 0.13], ["C to 2 Al and 2 Cu; C to 1 Al", 0.3]], "structure_Å": "C1 0.00 0.00 1.59; C2 -0.02 0.05 2.94; H3 -0.88 -0.27 3.54; H4 0.84 0.40 3.53; Al(s) 1.40 0.62 0.27; Al(s) -1.43 -0.67 0.32"}, "run_times": ["a search for a fragment's poses with the learned potential PET-MAD (119 atoms): 259 s on 16 vCPUs (AMD EPYC).", "relaxations with a learned potential, and not DFT (119 atoms): 14 s on one shared H100.", "rev-vdW-DF2 relaxation of a slab, 6 runs (115 to 119 atoms): 106 to 237 s each on 16 vCPUs (AMD EPYC, Intel Xeon).", "rev-vdW-DF2 single point on a slab, with a search for lower electronic states, 3 runs (115 to 119 atoms): 61 to 696 s each on 16 vCPUs (AMD EPYC, Intel Xeon).", "r²SCAN+rVV10 single point on a slab, with a search for lower electronic states, 2 runs (115 to 119 atoms): 171 to 309 s each on 16 vCPUs (AMD EPYC).", "optB88-vdW single point on a slab, with a search for lower electronic states, 2 runs (115 to 119 atoms): 94 to 266 s each on 16 vCPUs (AMD EPYC, Intel Xeon).", "RPBE single point on a slab, with a search for lower electronic states, 2 runs (115 to 119 atoms): 43 to 158 s each on 16 vCPUs (AMD EPYC, Intel Xeon).", "rev-vdW-DF2 force constants of an adsorbate by finite differences in the DFT code (119 atoms): 507 s on 16 vCPUs (AMD EPYC)."]}